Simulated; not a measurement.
{"series": "Loss of an alkene from OtBu in B(OtBu)Z2, in the gas", "what_changes": "the ligand Z, which stays", "about": "These values are gathered from the members' own records, and the series may have further members that aren't given here. A pair of members is compared in the methods that have both. The methods disagree on it if two put it in opposite orders, each by more than any stated margin, and it's otherwise too close to tell if one is within that margin. Signs are counted likewise. A percentage is null where the mean size is within the margin. Agreement between methods doesn't show that they're right.", "quantities": [{"quantity": "the reaction's enthalpy at 298 K, in kJ/mol", "methods_and_checks": ["Single points, in Gaussian bases, on PBE0-D3(BJ) structures, with shared vibrational and spin–orbit terms. CCSD(T) is in a triple-zeta basis, with MP2's correction to quadruple zeta. A member may never have been made. The check that follows covers only the members that are marked as within it. On 16 measured enthalpies of reductive elimination (of H2, CH4, SiH4 or a halogen, mostly from groups 13 and 14), ωB97M-V is off by a mean of 11 kJ/mol (3.7%), and passes the marks that were set beforehand."], "members": [{"member": "BH2(OtBu) (Z = H)", "ωB97M-V": 65.0, "PBE0-D3(BJ)": 68.0, "r²SCAN-D4": 66.6, "ωB97M(2)": 66.7, "CCSD(T)": 62.3}, {"member": "BMe2(OtBu) (Z = Me)", "ωB97M-V": 51.0, "PBE0-D3(BJ)": 53.2, "r²SCAN-D4": 50.9, "ωB97M(2)": 52.3, "CCSD(T)": 49.1}, {"member": "BCl2(OtBu) (Z = Cl)", "ωB97M-V": 61.4, "PBE0-D3(BJ)": 63.9, "r²SCAN-D4": 61.1, "ωB97M(2)": 63.2, "CCSD(T)": 59.1}, {"member": "B(OtBu)3 (Z = OtBu, tert-butoxo)", "ωB97M-V": 60.7, "PBE0-D3(BJ)": 61.1, "r²SCAN-D4": 59.5, "ωB97M(2)": 60.8, "CCSD(T)": 57.2}], "agreement": {"margin": 4.0, "all methods": {"on_each_member's_sign": {"agree": 4, "disagree": 0}, "on_each_pair's_order": {"agree": 4, "disagree": 0, "too_close_to_tell": 2}}, "PBE0-D3(BJ) against ωB97M-V": {"on_each_member's_sign": {"agree": 4, "disagree": 0}, "on_each_pair's_order": {"agree": 4, "disagree": 0, "too_close_to_tell": 2}, "mean_difference": 2.03, "mean_absolute_difference_as_percent_of_the_mean_size": 3.4, "mean_absolute_difference_in_changes_between_members_as_percent_of_their_mean_size": 19.0}, "r²SCAN-D4 against ωB97M-V": {"on_each_member's_sign": {"agree": 4, "disagree": 0}, "on_each_pair's_order": {"agree": 4, "disagree": 0, "too_close_to_tell": 2}, "mean_difference": 0.0, "mean_absolute_difference_as_percent_of_the_mean_size": 1.3, "mean_absolute_difference_in_changes_between_members_as_percent_of_their_mean_size": 20.1}, "ωB97M(2) against ωB97M-V": {"on_each_member's_sign": {"agree": 4, "disagree": 0}, "on_each_pair's_order": {"agree": 4, "disagree": 0, "too_close_to_tell": 2}, "mean_difference": 1.22, "mean_absolute_difference_as_percent_of_the_mean_size": 2.1, "mean_absolute_difference_in_changes_between_members_as_percent_of_their_mean_size": 12.9}, "CCSD(T) against ωB97M-V": {"on_each_member's_sign": {"agree": 4, "disagree": 0}, "on_each_pair's_order": {"agree": 4, "disagree": 0, "too_close_to_tell": 2}, "mean_difference": -2.6, "mean_absolute_difference_as_percent_of_the_mean_size": 4.4, "mean_absolute_difference_in_changes_between_members_as_percent_of_their_mean_size": 12.2}}}, {"quantity": "the saddle point's enthalpy over the separate reactants at 298 K, in kJ/mol", "methods_and_checks": ["Single points, in Gaussian bases, on PBE0-D3(BJ) structures, with shared vibrational and spin–orbit terms. CCSD(T) is in a triple-zeta basis, with MP2's correction to quadruple zeta. A member may never have been made. The check that follows covers only the members that are marked as within it. A check on 9 measured activation energies (of β-hydride elimination from alkyls of B, Al and Ga, and of the decay of SiH4, Si2H6 and GeH4) missed its marks, as only 5 gave a saddle in PBE0. With ωB97M-V added for such saddles, 9 of the same cases give one, and ωB97M-V is off by a mean of 10 kJ/mol (6.3%), and most on Si2H6, whose saddle lies under its products. Its changes between like molecules are 83% off, and too few are clear for a verdict."], "members": [{"member": "BH2(OtBu) (Z = H)", "ωB97M-V": 231.0, "PBE0-D3(BJ)": 219.3, "r²SCAN-D4": 200.1, "ωB97M(2)": 236.1, "CCSD(T)": 242.0}, {"member": "BMe2(OtBu) (Z = Me)", "ωB97M-V": 230.3, "PBE0-D3(BJ)": 219.4, "r²SCAN-D4": 200.6, "ωB97M(2)": 232.5, "CCSD(T)": 237.1}, {"member": "BCl2(OtBu) (Z = Cl)", "ωB97M-V": 193.0, "PBE0-D3(BJ)": 186.5, "r²SCAN-D4": 170.3, "ωB97M(2)": 199.2, "CCSD(T)": 205.9}, {"member": "B(OtBu)3 (Z = OtBu, tert-butoxo)", "ωB97M-V": 240.1, "PBE0-D3(BJ)": 232.3, "r²SCAN-D4": 216.2, "ωB97M(2)": 243.7, "CCSD(T)": 249.3}], "agreement": {"margin": 4.0, "all methods": {"on_each_member's_sign": {"agree": 4, "disagree": 0}, "on_each_pair's_order": {"agree": 5, "disagree": 0, "too_close_to_tell": 1}}, "PBE0-D3(BJ) against ωB97M-V": {"on_each_member's_sign": {"agree": 4, "disagree": 0}, "on_each_pair's_order": {"agree": 5, "disagree": 0, "too_close_to_tell": 1}, "mean_difference": -9.22, "mean_absolute_difference_as_percent_of_the_mean_size": 4.1, "mean_absolute_difference_in_changes_between_members_as_percent_of_their_mean_size": 13.2}, "r²SCAN-D4 against ωB97M-V": {"on_each_member's_sign": {"agree": 4, "disagree": 0}, "on_each_pair's_order": {"agree": 5, "disagree": 0, "too_close_to_tell": 1}, "mean_difference": -26.8, "mean_absolute_difference_as_percent_of_the_mean_size": 12.0, "mean_absolute_difference_in_changes_between_members_as_percent_of_their_mean_size": 21.4}, "ωB97M(2) against ωB97M-V": {"on_each_member's_sign": {"agree": 4, "disagree": 0}, "on_each_pair's_order": {"agree": 5, "disagree": 0, "too_close_to_tell": 1}, "mean_difference": 4.27, "mean_absolute_difference_as_percent_of_the_mean_size": 1.9, "mean_absolute_difference_in_changes_between_members_as_percent_of_their_mean_size": 9.5}, "CCSD(T) against ωB97M-V": {"on_each_member's_sign": {"agree": 4, "disagree": 0}, "on_each_pair's_order": {"agree": 5, "disagree": 0, "too_close_to_tell": 1}, "mean_difference": 9.98, "mean_absolute_difference_as_percent_of_the_mean_size": 4.5, "mean_absolute_difference_in_changes_between_members_as_percent_of_their_mean_size": 14.2}}}]}